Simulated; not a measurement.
{"formula": "TlHgCl3", "space_group": "Pnma", "property": "the band gap in LAK, TASK, mTASK or HLE17, semilocal stand-ins for a hybrid", "method": {"name": "a meta-GGA made for gaps, starting from the crystal as relaxed in r²SCAN+rVV10", "program": "VASP 6.6.1", "settings": {"functional": "mTASK"}, "run_in": "mTASK", "in_general": "Each meta-GGA is self-consistent on the ground state's structure and magnetic order, without spin–orbit coupling. Against measured gaps, our mean signed errors for s–p semiconductors and for insulators over 4.5 eV were: TASK +0.1 and −0.5 eV, mTASK +0.4 and +0.5, LAK −0.2 and −2.4, HLE17 −0.3 and −1.7, and r²SCAN −0.6 and −2.5. All were low for oxides with empty d shells, and TASK averaged −0.7 in oxides and fluorides. VASP gives the levels, and our own scripts find the band edges. Any check in GPAW calls Libxc through a wrapper of our own for LAK and HLE17, and makes some of its PAW files afresh.", "caveats": ["With Tl, Pb or Bi, mTASK's gaps lay 1.0 eV over the measured ones on average in our six tests, partly for want of spin–orbit coupling."]}, "notes": ["With Tl, Pb or Bi, mTASK's gaps lay 1.0 eV over the measured ones on average in our six tests, partly for want of spin–orbit coupling."], "structure": {"cell": {"a": 8.911, "b": 4.275, "c": 14.072}, "sites": [["Tl", "4c", 0.0601, 0.25, 0.1704], ["Hg", "4c", 0.3268, 0.25, 0.95], ["Cl", "4c", 0.2201, 0.25, 0.7909], ["Cl", "4c", 0.3441, 0.25, 0.5134], ["Cl", "4c", 0.4594, 0.25, 0.1044]], "relaxed_in": "r²SCAN+rVV10", "starting_structure": "a calculated one from the Materials Project"}, "values": {"band_gap_in_mTASK_in_eV": 3.62, "excess_of_the_least_direct_gap_over_the_band_gap_in_mTASK_in_eV": 0}, "notes_on_the_results": {"notes": ["Band gap in mTASK, by VASP, on the structure that r²SCAN+rVV10 gave: 3.62 eV, direct, at a point near k = (0, 0, 0.44). Here k is in the reciprocal axes of the conventional cell.", "Band gap in r²SCAN+rVV10 itself, by our DFT code in the ground state: 2.76 eV, direct, at the zone-boundary point k = (0, 0, 0.5)."]}, "run_times": {"this_calculation": ["VASP, mTASK ground state and band-edge search (20 atoms, 16 k-points): 13 min on 16 vCPUs (Intel Xeon)."]}}